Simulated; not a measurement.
{"formula": "Mn2TiGa", "space_group": "Fm-3m", "property": "magnetic ground state among collinear orders", "method": {"name": "r²SCAN", "program": "dft", "known_error": "On metals of V to Ni other than oxides and halides in our tests, it told rightly whether a magnet has a net moment or is an antiferromagnet in 82 of 96, made strong magnets' net moments 14% too large on average, and gave moments to 13 of 22 that have no magnetic order. Its competing phases and elements may have used any of our builds. Put on one zero, their energies agreed within 0.13 meV per atom in nine of ten, but about one magnetic run in fifty ended in another state."}, "notes": ["The moments are spins alone, and a site's is that within a sphere whose radius is about 0.4 of its atom's shortest bond.", "Moments that are too large can reverse the polarisation's sign, as they do in iron.", "In our tests r²SCAN made most magnetic metals' net moments too large, a few by over half. A weak moment can be several times too large, and even a large one may not be real.", "r²SCAN's large moments on Mn made several metals' volumes over 5% too large in our tests."], "caution": "Some of these results are doubtful; see the notes after them.", "values": {"magnetic_order": "ferrimagnetic", "kind_of_order_is_decided_in_this_method": true, "net_moment_μB_per_formula_unit": 4.79, "magnetisation_T": 0.98, "site_moments_μB": {"Mn": 3.21, "Ti": -1.23, "Ga": -0.09}, "spin_polarisation_at_fermi_level_percent": -26, "list_of_orders": [{"order": "the ground state's order (spins opposed in all of the Mn–Ti pairs at 2.64 Å and none of the Mn–Mn pairs at 3.05 Å)", "energy_meV_per_magnetic_atom": 0}, {"order": "spins opposed in 3/4 of the Mn–Ti pairs at 2.64 Å and half of the Mn–Mn pairs at 3.05 Å", "energy_meV_per_magnetic_atom": 57}, {"order": "spins opposed in 2/3 of the Mn–Mn pairs at 3.05 Å (no moment on Ti)", "energy_meV_per_magnetic_atom": 109}]}, "structure": {"cell": {"a": 6.108}, "sites": [["Mn", "8c", 0.25, 0.25, 0.25], ["Ti", "4a", 0, 0, 0], ["Ga", "4b", 0.5, 0.5, 0.5]], "relaxed_in": "r²SCAN", "starting_structure": "a calculated one from the Open Quantum Materials Database"}, "ground_state": {"method": "r²SCAN", "program": "dft", "energy_above_hull_meV_per_atom": 15}, "notes_on_the_results": {"notes": ["By their coarse meshes of k-points, the list's energies can be several meV off.", "The polarisation is averaged over about 0.1 eV, and is negative since it favours the minority spin.", "Spins are opposed in all of the Mn–Ti pairs at 2.64 Å and in none of the Mn–Mn pairs at 3.05 Å.", "This is the lowest state found from eight collinear starts. The list's distances and energies, per Mn or Ti atom, are from rougher runs with fewer k-points, on the structure relaxed from parallel spins. Some spins of a parallel start turned over by themselves, so there is no relaxed parallel state to compare with. The list leaves out further states, from +151 up."]}}